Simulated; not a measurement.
{"formula": "Cu4FeGe2S7", "space_group": "C2", "property": "band gap", "method": {"name": "HSE06, without phonons or spin–orbit coupling", "program": "dft", "known_error": "In our tests on 44 magnetic insulators of 3d metals, HSE06 missed the measured gap, mostly an edge of absorption, by 0.7 eV on average, and was usually too wide."}, "notes": ["Whether the gap is direct is judged in the zone of the magnetic cell, which is twice as large as the crystal's primitive cell and folds its bands.", "HSE06 can open a false gap in a magnetic chalcogenide, pnictide or intermetallic compound of V, Cr, Fe, Co or Ni that is really a metal, or make a real gap far too wide: in one of our tests three times the measured one.", "The remaining notes are on the crystal's structure and ground state.", "r²SCAN can choose the wrong magnetic order, or give one to a crystal that really has none."], "values": {"band_gap_eV": 1.85, "gap_type": "direct", "least_direct_gap_eV": 1.85}, "structure": {"cell": {"a": 11.71, "b": 5.314, "c": 8.343, "beta": 98.54}, "sites": [["Cu", "4c", 0.1424, 0, 0.4332], ["Cu", "4c", 0.2118, 0.5035, 0.1427], ["Fe", "2a", 0, 0.0108, 0], ["Ge", "4c", 0.0753, 0.5198, 0.7167], ["S", "2b", 0, 0.262, 0.5], ["S", "4c", 0.0705, 0.7559, 0.2168], ["S", "4c", 0.1444, 0.2597, 0.9228], ["S", "4c", 0.2171, 0.7514, 0.6445]], "relaxed_in": "r²SCAN", "starting_structure": "a calculated one from the Open Quantum Materials Database"}, "ground_state": {"method": "r²SCAN", "program": "dft", "energy_above_hull_meV_per_atom": 0, "band_gap_eV": 0.82, "magnetic_order": "antiferromagnetic"}, "run_times": {"this_property": ["HSE06 single point with band energies (28 atoms, 18 k-points, bands at 6 k-points, spin-polarised): 12 min on 32 vCPUs (AMD EPYC)."]}}